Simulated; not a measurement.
{"formula": "BaMg3(CO3)4", "space_group": "R32", "property": "infrared spectrum", "method": {"name": "r²SCAN, from the harmonic vibrations at Γ and the Born charges", "program": "dft", "known_error": "In our tests of r²SCAN on 200 measured infrared and Raman lines of 41 crystals, half of the frequencies were within 1.6% and nine in ten within 7%, soft ones worst, but no intensity was compared with a measurement."}, "notes": ["By symmetry, the optical modes are 7A1, seen in Raman spectra alone; 12A2, seen in infrared spectra alone; and 19E, seen in both Raman and infrared spectra.", "Only a few kinds of bond are examined in naming a mode's motion, so it may also stretch others.", "The lines are at their harmonic, transverse frequencies. Stability away from Γ wasn't calculated. Intensities are areas, averaged over directions and for a mole of the formula as it's written. A relative one has the largest as 100, and is null where symmetry forbids the line. Brackets give the direction of the field that is absorbed. Only the main shares of the kinetic energy are given.", "The remaining notes are on the crystal's structure and ground state.", "The gap in r²SCAN is typically 20 to 30% too narrow, by our tests."], "caution": "Some of these results are doubtful; see the notes after them.", "structure": {"cell": {"a": 9.638, "c": 8.128}, "sites": [["Ba", "3a", 0, 0, 0], ["Mg", "9d", 0.5488, 0, 0], ["C", "3b", 0, 0, 0.5], ["C", "9e", 0.4496, 0, 0.5], ["O", "9e", 0.5854, 0, 0.5], ["O", "9e", 0.8659, 0, 0.5], ["O", "18f", 0.0121, 0.2164, 0.2007]], "relaxed_in": "r²SCAN", "starting_structure": "a calculated one from the Alexandria database"}, "values": {"infrared_active_lines": 31, "strongest_line_cm-1": 1407, "its_intensity_km_per_mol": 5852, "total_intensity_km_per_mol": 14493, "highest_polar_longitudinal_frequency_cm-1": 1631, "lines": [{"frequency_cm-1": 24, "symmetry": "A2 (∥ c)", "relative_intensity": 0, "raman_active": false, "kinetic_energy": "O 44%, Ba 44%"}, {"frequency_cm-1": 75, "symmetry": "E (⊥ c)", "relative_intensity": 0, "raman_active": true, "kinetic_energy": "Ba 49%, O 38%"}, {"frequency_cm-1": 133, "symmetry": "E (⊥ c)", "relative_intensity": 0, "raman_active": true, "kinetic_energy": "O 76%", "motion": "shifts CO₃ groups"}, {"frequency_cm-1": 151, "symmetry": "A1", "relative_intensity": null, "raman_active": true, "kinetic_energy": "O 68%, Mg 18%", "motion": "shifts CO₃ groups"}, {"frequency_cm-1": 164, "symmetry": "E (⊥ c)", "relative_intensity": 0, "raman_active": true, "kinetic_energy": "O 76%, Mg 16%"}, {"frequency_cm-1": 165, "symmetry": "A2 (∥ c)", "relative_intensity": 0, "raman_active": false, "kinetic_energy": "O 95%", "motion": "turns CO₃ groups"}, {"frequency_cm-1": 178, "symmetry": "A2 (∥ c)", "relative_intensity": 2, "raman_active": false, "kinetic_energy": "O 65%, Mg 26%"}, {"frequency_cm-1": 202, "symmetry": "A2 (∥ c)", "relative_intensity": 2, "raman_active": false, "kinetic_energy": "O 55%, Mg 40%"}, {"frequency_cm-1": 220, "symmetry": "E (⊥ c)", "relative_intensity": 5, "raman_active": true, "kinetic_energy": "O 72%, Mg 23%", "motion": "turns CO₃ groups"}, {"frequency_cm-1": 230, "symmetry": "E (⊥ c)", "relative_intensity": 0, "raman_active": true, "kinetic_energy": "O 66%, Mg 21%"}, {"frequency_cm-1": 244, "symmetry": "A2 (∥ c)", "relative_intensity": 0, "raman_active": false, "kinetic_energy": "O 55%, Mg 27%"}, {"frequency_cm-1": 261, "symmetry": "E (⊥ c)", "relative_intensity": 4, "raman_active": true, "kinetic_energy": "O 51%, Mg 46%"}, {"frequency_cm-1": 277, "symmetry": "A2 (∥ c)", "relative_intensity": 0, "raman_active": false, "kinetic_energy": "O 73%"}, {"frequency_cm-1": 278, "symmetry": "E (⊥ c)", "relative_intensity": 4, "raman_active": true, "kinetic_energy": "O 71%", "motion": "shifts CO₃ groups"}, {"frequency_cm-1": 287, "symmetry": "A1", "relative_intensity": null, "raman_active": true, "kinetic_energy": "O 53%, Mg 47%"}, {"frequency_cm-1": 295, "symmetry": "A2 (∥ c)", "relative_intensity": 3, "raman_active": false, "kinetic_energy": "O 74%, Mg 17%", "motion": "stretches Mg–O"}, {"frequency_cm-1": 296, "symmetry": "E (⊥ c)", "relative_intensity": 0, "raman_active": true, "kinetic_energy": "O 68%, Mg 23%", "motion": "stretches Mg–O"}, {"frequency_cm-1": 320, "symmetry": "E (⊥ c)", "relative_intensity": 19, "raman_active": true, "kinetic_energy": "O 76%, Mg 19%", "motion": "turns CO₃ groups"}, {"frequency_cm-1": 360, "symmetry": "A2 (∥ c)", "relative_intensity": 8, "raman_active": false, "kinetic_energy": "Mg 59%, O 36%", "motion": "stretches Mg–O"}, {"frequency_cm-1": 364, "symmetry": "E (⊥ c)", "relative_intensity": 0, "raman_active": true, "kinetic_energy": "Mg 49%, O 44%", "motion": "stretches Mg–O"}, {"frequency_cm-1": 390, "symmetry": "E (⊥ c)", "relative_intensity": 15, "raman_active": true, "kinetic_energy": "Mg 52%, O 44%", "motion": "stretches Mg–O"}, {"frequency_cm-1": 405, "symmetry": "A1", "relative_intensity": null, "raman_active": true, "kinetic_energy": "O 60%, Mg 34%", "motion": "stretches Mg–O"}, {"frequency_cm-1": 687, "symmetry": "E (⊥ c)", "relative_intensity": 0, "raman_active": true, "kinetic_energy": "O 93%", "motion": "bends CO₃ groups"}, {"frequency_cm-1": 706, "symmetry": "E (⊥ c)", "relative_intensity": 0, "raman_active": true, "kinetic_energy": "O 92%", "motion": "bends CO₃ groups"}, {"frequency_cm-1": 707, "symmetry": "A1", "relative_intensity": null, "raman_active": true, "kinetic_energy": "O 93%", "motion": "bends CO₃ groups"}, {"frequency_cm-1": 722, "symmetry": "A2 (∥ c)", "relative_intensity": 0, "raman_active": false, "kinetic_energy": "O 90%", "motion": "bends CO₃ groups"}, {"frequency_cm-1": 733, "symmetry": "E (⊥ c)", "relative_intensity": 1, "raman_active": true, "kinetic_energy": "O 89%", "motion": "bends CO₃ groups"}, {"frequency_cm-1": 851, "symmetry": "A2 (∥ c)", "relative_intensity": 4, "raman_active": false, "kinetic_energy": "C 79%, O 21%", "motion": "bends CO₃ groups"}, {"frequency_cm-1": 866, "symmetry": "E (⊥ c)", "relative_intensity": 0, "raman_active": true, "kinetic_energy": "C 78%, O 22%", "motion": "bends CO₃ groups"}, {"frequency_cm-1": 880, "symmetry": "A2 (∥ c)", "relative_intensity": 2, "raman_active": false, "kinetic_energy": "C 78%, O 22%", "motion": "bends CO₃ groups"}, {"frequency_cm-1": 1083, "symmetry": "A1", "relative_intensity": null, "raman_active": true, "kinetic_energy": "O 100%", "motion": "stretches C–O symmetrically"}, {"frequency_cm-1": 1109, "symmetry": "E (⊥ c)", "relative_intensity": 3, "raman_active": true, "kinetic_energy": "O 96%", "motion": "stretches C–O symmetrically"}, {"frequency_cm-1": 1120, "symmetry": "A1", "relative_intensity": null, "raman_active": true, "kinetic_energy": "O 98%", "motion": "stretches C–O symmetrically"}, {"frequency_cm-1": 1407, "symmetry": "E (⊥ c)", "relative_intensity": 100, "raman_active": true, "kinetic_energy": "C 71%, O 29%", "motion": "stretches C–O antisymmetrically"}, {"frequency_cm-1": 1422, "symmetry": "E (⊥ c)", "relative_intensity": 3, "raman_active": true, "kinetic_energy": "C 72%, O 28%", "motion": "stretches C–O antisymmetrically"}, {"frequency_cm-1": 1432, "symmetry": "A1", "relative_intensity": null, "raman_active": true, "kinetic_energy": "C 71%, O 29%", "motion": "stretches C–O antisymmetrically"}, {"frequency_cm-1": 1532, "symmetry": "A2 (∥ c)", "relative_intensity": 2, "raman_active": false, "kinetic_energy": "C 72%, O 28%", "motion": "stretches C–O antisymmetrically"}, {"frequency_cm-1": 1545, "symmetry": "E (⊥ c)", "relative_intensity": 67, "raman_active": true, "kinetic_energy": "C 72%, O 28%", "motion": "stretches C–O antisymmetrically"}]}, "ground_state": {"method": "r²SCAN", "program": "dft", "energy_above_hull_meV_per_atom": 36, "magnetic_order": "none"}, "notes_on_the_results": {"notes": ["The Born charges, as means over directions and each element's atoms, are 2.67 for Ba, 2.33 for Mg, 2.17 for C and −1.53 for O. A line's dipole needn't follow from the mean Born charges, since their principal values run from 0.40 to 3.25 for C and from −2.56 to −0.79 for O.", "The polar mode at 24 cm⁻¹ is so soft that a small error in the forces would move it far.", "The lowest vibration at Γ, at 24 cm⁻¹, is too near zero to tell whether the crystal would distort."]}, "run_times": {"this_property": ["r²SCAN DFPT Γ-point phonons, permittivity and Born charges with their ground state (20 atoms, 54 k-points, further k-points of its own for the field's response): 33 s on 16 vCPUs (AMD EPYC)."]}}